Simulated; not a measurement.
{"formula": "Sr2AcAlO5", "space_group": "I4/mcm", "property": "electric field gradients and quadrupole couplings", "method": {"name": "r²SCAN", "program": "dft", "known_error": "In our tests on 74 crystals, 83 quadrupole couplings of various elements lay typically 10% from the measured ones, and within 25% four times in five, though small ones can be far off."}, "notes": ["The gradients are for atoms at rest. Vzz is the tensor's principal value of largest size. A coupling is the size of eQVzz/h, for the isotope's tabulated quadrupole moment Q (Stone, IAEA, INDC(NDS)-0833, 2021). A site's number counts its element's sites in the structure's order.", "We haven't compared a gradient at Ac with measurement, so the known error doesn't cover it.", "The values leave out spin–orbit coupling.", "The remaining notes are on the crystal's structure and ground state.", "The gap in r²SCAN is typically 20 to 30% too narrow, by our tests."], "caution": "Some of these results are doubtful; see the notes after them.", "structure": {"cell": {"a": 6.804, "c": 11.208}, "sites": [["Sr", "8h", 0.1733, 0.6733, 0], ["Al", "4b", 0, 0.5, 0.25], ["Ac", "4a", 0, 0, 0.25], ["O", "4c", 0, 0, 0], ["O", "16l", 0.1442, 0.6442, 0.3454]], "relaxed_in": "r²SCAN", "starting_structure": "a calculated one from the Alexandria database"}, "values": {"sites": {"Sr": {"Vzz_1e21_V_per_m2": -7.12, "asymmetry": 0.07, "isotope": "87Sr", "quadrupole_coupling_size_MHz": 52.5, "highest_NQR_line_MHz": 8.74}, "Al": {"Vzz_1e21_V_per_m2": -0.76, "asymmetry": 0.0, "Vzz_axis": "along c", "isotope": "27Al", "quadrupole_coupling_size_MHz": 2.68, "highest_NQR_line_MHz": 0.805}, "Ac": {"Vzz_1e21_V_per_m2": -3.56, "asymmetry": 0.0}, "O1": {"Vzz_1e21_V_per_m2": 3.01, "asymmetry": 0.0, "isotope": "17O", "quadrupole_coupling_size_MHz": 1.86, "highest_NQR_line_MHz": 0.559}, "O2": {"Vzz_1e21_V_per_m2": -1.17, "asymmetry": 0.91, "isotope": "17O", "quadrupole_coupling_size_MHz": 0.725, "highest_NQR_line_MHz": 0.194}}}, "ground_state": {"method": "r²SCAN", "program": "dft", "energy_above_hull_meV_per_atom": 6, "magnetic_order": "none"}, "notes_on_the_results": {"notes": ["By Löwdin's projections, Al's p orbital along the axis of Vzz holds 0.45 electrons, and the two across it 0.44 each on average. These counts move charge from anions to cations, so they compare only between sites with like neighbours, and to about 0.03 electron. In our tests an imbalance of under 0.2 electron followed the gradient poorly.", "Where the asymmetry is near 1, Vzz's sign and axis say little."]}, "run_times": {"this_property": ["r²SCAN single point with electric field gradients (18 atoms, 144 k-points): 18 s on 4 vCPUs (Intel Xeon).", "r²SCAN single point (18 atoms, 144 k-points): 34 s on 4 vCPUs (Intel Xeon).", "Together these used 3.5 vCPU-minutes."]}}